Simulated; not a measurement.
{"formula": "SnSe", "space_group": "Pnma", "property": "point defect", "of": {"defect": "Mg on Sn's site"}, "method": {"name": "HSE06 supercell at one k-point, with the atoms relaxed from where r²SCAN+rVV10 left them after a search in PBEsol, and corrected for its size, with r²SCAN+rVV10's changes of energy in a larger supercell of 96 atoms", "program": "VASP 6.6.1, with our DFT code for the band gap and the permittivities, and pydefect 0.10.1 for the correction", "known_error": "This sort of defect wasn't checked systematically, but donors' levels deeper than 0.1 eV were 0.3 eV from measured ones on average, and anion vacancies' 0.5 eV; those tests had no larger supercell and no relaxation in the hybrid."}, "notes": ["Charges from +2 to −2 were calculated, in a supercell of 48 atoms whose images lie 10.0 Å apart. There, at one mean-value k-point, away from Γ, VASP relaxed 16 defect structures with PBEsol, and then, with r²SCAN+rVV10, the best at each charge that the defect held. A relaxation stops, often at its first step in the second functional, once it is predicted to gain under 4 meV more in the first or 8 meV in the second, and that gain is counted. One that runs out of steps may have up to 50 meV left. The size correction (after Kumagai and Oba) uses a static permittivity of 26 to 37 by axis.", "An electron that might trap itself beside it wasn't sought. Places off the site weren't searched at a charge of 0, and so small an ion may lie lower at one. Only the nearest neighbours are listed, so longer bonds may be left out."], "caution": "The crystal's structure or ground state is in some doubt; see the notes after the results.", "values": {"host_band_gap_eV": 1.04, "stable_charges": [0], "transition_levels": []}, "structure": {"cell": {"a": 11.528, "b": 4.121, "c": 4.577}, "sites": [["Sn", "4c", 0.1179, 0.25, 0.1162], ["Se", "4c", 0.3536, 0.25, 0.0145]], "relaxed_in": "r²SCAN+rVV10", "starting_structure": "a calculated one from the Materials Project"}, "ground_state": {"method": "r²SCAN+rVV10", "program": "our DFT code", "energy_above_hull_meV_per_atom": 0, "magnetic_order": "none"}, "notes_on_the_results": {"notes": ["VASP then relaxed the perfect cell and one of the defect's structures in HSE06, on the same lattice but without dispersion forces. The perfect cell's atoms moved by up to 0.02 Å, which gained 0.01 eV, and the defect's structures were given the same moves beforehand. The valence-band top is the perfect cell's highest level, moved by r²SCAN's step from its k-point to the true top, and the gap of 1.0 eV is HSE06's by our DFT code. These values leave out spin–orbit coupling, which narrows the ground state's gap by 0.03 eV.", "With r²SCAN+rVV10, VASP also relaxed the states that are stable or nearly so in a larger supercell, of 96 atoms whose images lie 14.7 Å apart, and corrected them likewise. That changed their energies by +0.03 eV at 0. HSE06 wasn't run in that cell, and its energies at those charges are given the same changes.", "The defect is neutral at every Fermi level, with no level found in the gap. No positive state was found to be stable in the gap. No negative state was found to be stable in the gap.", "Counting from the valence-band top, the study from r²SCAN+rVV10's energies, in the same gap, has no level in the gap.", "At a charge of 0, it has 3 Se at 2.54 to 2.58 Å, where Sn had 3 Se at 2.76 Å, and lies 0.5 Å off the site.", "The defect's own relaxation in HSE06 gained 0.01 eV at 0.", "The remaining notes are on the crystal's structure and ground state.", "At its size, the gap in r²SCAN+rVV10 is typically 20 to 40% too narrow, by our tests, and can be under half the real one."]}, "run_times": {"this_property": ["Our DFT code, r²SCAN single point, 2 runs (8 atoms): 13 s (192 k-points) and 19 s (48 k-points) on 4 vCPUs.", "Our DFT code, r²SCAN single point with band energies, 4 runs (8 atoms): from 7 s (96 k-points, bands at 4 k-points) to 11 s (48 k-points, bands at 50 k-points) on 4 vCPUs, summing to 35 s.", "Our DFT code, HSE06 single point with band energies (8 atoms, 72 k-points, bands at 7 k-points): 93 s on 16 vCPUs (AMD EPYC).", "Our DFT code, r²SCAN DFPT Γ-point phonons, permittivity and Born charges with their ground state (8 atoms, 100 k-points, 440-point k-mesh for the density and further k-points of its own for the field's response): 1.7 min on 16 vCPUs (AMD EPYC).", "pydefect, finite-size charge corrections, 15 runs: 2 to 3 s each on 4 vCPUs (AMD EPYC), summing to 31 s.", "Its runs, timed or not, include those on the perfect crystal, and the semilocal search for the defect's structures."]}}